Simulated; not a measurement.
{"subject": "AlP with C on 6.25% of the Al sites (1.5×10²¹ cm⁻³)", "series": ["Dopants on 6.25% of the Al sites of AlP (1.5×10²¹ cm⁻³)", "C on Al in AlP"], "host": {"name": "AlP", "space_group": "F-43m", "conventional_vectors_ang": {"a": [5.478, 0.0, 0.0], "b": [0.0, 5.478, 0.0], "c": [0.0, 0.0, 5.478]}, "about": "Its lattice was relaxed beforehand in our DFT code, with r²SCAN.", "conduction_edge_at": "X", "valence_edge_at": "Γ"}, "cell": {"about": "One neutral dopant in a periodic cell with the undoped lattice, so the dopants form an ordered array, all of them substitutional, with no pairs, clusters or compensating defects. It doesn't show whether so much can be dissolved, or how much of it would be active in a real sample. In particular, one neutral dopant can't form a negative DX centre by taking another's electron.", "formula": "Al15P16C", "nearest_dopants_apart_ang": 9.5, "vectors_ang": [[-5.478, 5.478, 5.478], [5.478, -5.478, 5.478], [5.478, 5.478, -5.478]]}, "structure": {"method": "r²SCAN in VASP 6.6.1 (our patched build), on a k-mesh of 3×3×3, through Γ, with our own optimiser. PBEsol first relaxed 6 starts with no symmetry in a cell of 64 atoms: the dopant on its site, with its neighbours moved out or in, with a bond broken in either of two ways, and shaken. r²SCAN then relaxed the lowest few there, each with the symmetry that it nearly had, and the best once more with no symmetry and a bond stretched. The lowest, and up to three others that might be lower at this concentration, were then relaxed in this cell. A form with less symmetry is taken only if it's lower by about 0.03 eV. In r²SCAN, a dopant whose valence differs from the replaced atom's began with a moment, and unless one is given lost it, or was lower without it. A hybrid's own relaxation, which wasn't run, might trap a carrier that this leaves free.", "site": "Al site, beside 4 P", "point_group": "-43m", "keeps_the_site's_symmetry": true, "dopant's_move_ang": 0.0, "bonds_ang": ["P 2.047", "P 2.047", "P 2.047", "P 2.047"], "the_replaced_atom's_bonds_ang": ["P 2.372", "P 2.372", "P 2.372", "P 2.372"], "atoms_near_the_dopant_ang": ["C 0.000 0.000 0.000", "P 1.182 -1.182 -1.182", "P -1.182 1.182 -1.182", "P -1.182 -1.182 1.182", "P 1.182 1.182 1.182", "Al 0.027 -2.676 2.676", "Al 0.027 2.676 -2.676", "Al -2.676 0.027 2.676", "Al -2.676 2.676 0.027", "Al -0.027 -2.676 -2.676", "Al 2.676 0.027 -2.676", "Al 2.676 -2.676 0.027", "Al -2.676 -0.027 -2.676", "Al -2.676 -2.676 -0.027", "Al 2.676 2.676 -0.027", "Al 2.676 -0.027 2.676", "Al -0.027 2.676 2.676"]}, "lattice_strain": {"method": "r²SCAN in VASP 6.6.1 (our patched build): the doped cell's stress, less the undoped cell's and corrected for the plane waves' cutoff and the forces left on its atoms, over the host's stiffness. This is the strain that would free the cell, to first order, averaged over the dopant's orientations. It includes the free carriers' own effect. The bands below are at the undoped lattice, and the gap's further change is the undoped host's under this strain, in r²SCAN.", "known_error": "Against measured lattices, for 17 dopants in Si, Ge, diamond, GaAs, GaSb and two oxides, the median error in the strain over the dopants' density was 0.25 Å³, or 9%, with every sign right, which passed our check. In those oxides, Nb's in SrTiO₃ was 1% too large, and Sn's in In₂O₃ 37% too small. It has no layered host.", "mean_linear_strain_percent": -1.163, "linear_strain_over_the_dopants'_density_ang3": -7.65, "gap's_further_change_eV": -0.062}, "bands": {"method": "Each method is a self-consistent run in VASP 6.6.1 (our patched build) on the structure above, with a Gaussian smearing of 0.08 eV and no spin–orbit coupling. Our own script unfolds its orbitals by projecting them on the host's Bloch states. A doped cell's band edge is where most of the weight of the host's edge state has gone, so the dopant's own states may lie in the gap beyond it. Where the dopant splits degenerate states, an edge or valley is the mean of those that fold onto one k-point of the cell. Changes are from the same cell with no dopant, and an edge's own shift is against the mean potential at the cores of the host's atoms beyond the dopant's neighbours. A share on an atom is that of the weight within all the atoms' spheres. Carriers count as free where over half of their orbital (or 35%, if that gives a whole number of them) lies on the host's few states nearest the edge, or nearly all on its nearest dozen, and the edge itself holds some. Two filled orbitals that share one such state evenly count as one. The plane waves reach 430 eV, with the PAW files Al_GW, C_GW and P_GW. Levels are from the doped cell's valence edge, and their ranges are over the k-points that were run. The dopant's own are the states with over a quarter of their weight on it, within the energies that were looked at.", "known_error": "Which of a dopant's carriers are bound, and its own levels, weren't checked against measurements, and one dopant in a cell can't be a mixture of charge states. Mo on 6.25% of In₂O₃'s In sites has no free electrons here in HSE06, though measured Mo-doped films have 2 to 5×10²⁰ cm⁻³. In our tests on F in ZnO and Al in Si, a cutoff of 620 eV with finer grids moved the meta-GGAs' change of gap, Fermi level and mass by at most 1%. For Al in 54 atoms of Si, a finer k-mesh moved HSE06's by 3%, 1% and under 1%. The array's shape matters. For 147 dopants in two shapes of cell, scaled to one concentration, r²SCAN's change of gap differed by a median of 0.012 eV (28% of it), and for one in ten by over 0.04 eV, or more than its own size.", "HSE06, a screened hybrid": {"k_mesh": "2×2×2, shifted off Γ", "spin": "It was started with a moment, and the array's moments are all parallel. An edge's level is the two spins' mean.", "outcome": "It gives no free carriers.", "moment_bohr_magnetons": {"cell": 0.99, "in_the_dopant's_sphere": 0.12, "in_its_neighbours'": 0.17}, "undoped_gap_eV": 2.284, "gap_change_eV": -0.057, "conduction_edge": {"shift_eV": 0.012, "weight_kept_percent": 93, "on_the_dopant_percent": 3.9, "minority_spin_over_majority_eV": 0.075}, "valence_edge": {"shift_eV": 0.069, "weight_kept_percent": 94, "on_the_dopant_percent": 1.0, "minority_spin_over_majority_eV": 0.026}, "gap_between_the_cell's_filled_and_empty_bands_at_the_k_points_run_eV": 0.232, "conduction_band_at_the_level_that_one_electron_for_each_dopant_would_reach": {"slope_over_the_undoped_band's": 0.83, "at_each_pair_of_k_points": [0.85, 0.81], "with_only_the_seven_nearest_put_down_to_the_array": 0.67, "with_the_array's_own_slowing": 0.6, "weight_kept_percent": 63, "on_the_dopant_percent": 12.0, "mostly_in_its_shell": "p", "on_the_replaced_atom_when_undoped_percent": 3.6}, "impurity_bands_in_the_gap": [{"spin": "majority", "range_at_its_few_k_points_eV": [1.54, 1.87], "on_the_dopant_percent": 23, "on_its_neighbours_percent": 40, "can_hold_electrons": 1}], "energies_looked_at_eV": [-1.0, 4.7], "notes": ["The cell's own gap is narrower than that between these edges, since other states lie between them.", "Its k-mesh is too coarse to give a wide band's mean level or filling, and may part one such band into several entries."]}, "r²SCAN, a meta-GGA": {"k_mesh": "6×6×6, shifted off Γ", "spin": "It was started with a moment, and the array's moments are all parallel. An edge's level is the two spins' mean.", "outcome": "It gives no free carriers to the host's bands. The Fermi level lies in a partly filled band of the dopant's own making.", "moment_bohr_magnetons": {"cell": 0.81, "in_the_dopant's_sphere": 0.11, "in_its_neighbours'": 0.15}, "undoped_gap_eV": 1.933, "gap_change_eV": -0.066, "conduction_edge": {"shift_eV": 0.002, "weight_kept_percent": 92, "on_the_dopant_percent": 4.8, "minority_spin_over_majority_eV": 0.045}, "valence_edge": {"shift_eV": 0.068, "weight_kept_percent": 94, "on_the_dopant_percent": 0.8, "minority_spin_over_majority_eV": 0.025}, "conduction_band_at_the_level_that_one_electron_for_each_dopant_would_reach": {"slope_over_the_undoped_band's": 0.82, "at_each_pair_of_k_points": [0.85, 0.79], "with_only_the_seven_nearest_put_down_to_the_array": 0.69, "with_the_array's_own_slowing": 0.63, "weight_kept_percent": 64, "on_the_dopant_percent": 13.0, "mostly_in_its_shell": "p", "on_the_replaced_atom_when_undoped_percent": 3.6}, "impurity_bands_in_the_gap": [{"spin": "majority", "mean_eV": 1.55, "range_eV": [1.29, 1.64], "filled_percent": 90, "on_the_dopant_percent": 23, "on_its_neighbours_percent": 41, "can_hold_electrons": 1}, {"spin": "minority", "mean_eV": 1.8, "range_eV": [1.55, 1.9], "filled_percent": 10, "on_the_dopant_percent": 22, "on_its_neighbours_percent": 38, "can_hold_electrons": 1}], "energies_looked_at_eV": [-0.9, 4.2]}, "TASK, a meta-GGA made for band gaps": {"k_mesh": "6×6×6, shifted off Γ", "spin": "It was started with a moment, and the array's moments are all parallel. An edge's level is the two spins' mean.", "outcome": "It gives no free carriers.", "moment_bohr_magnetons": {"cell": 0.94, "in_the_dopant's_sphere": 0.14, "in_its_neighbours'": 0.18}, "undoped_gap_eV": 2.492, "gap_change_eV": -0.095, "conduction_edge": {"shift_eV": -0.001, "weight_kept_percent": 91, "on_the_dopant_percent": 5.5, "split_in_the_majority_spin_between": [{"shift_eV": -0.052, "weight_percent": 91}, {"shift_eV": 1.556, "weight_percent": 7}], "minority_spin_over_majority_eV": 0.101}, "valence_edge": {"shift_eV": 0.093, "weight_kept_percent": 94, "on_the_dopant_percent": 0.8, "minority_spin_over_majority_eV": 0.034}, "gap_between_the_cell's_filled_and_empty_bands_at_the_k_points_run_eV": 0.058, "conduction_band_at_the_level_that_one_electron_for_each_dopant_would_reach": {"slope_over_the_undoped_band's": 0.8, "at_each_pair_of_k_points": [0.82, 0.78], "with_only_the_seven_nearest_put_down_to_the_array": 0.7, "with_the_array's_own_slowing": 0.66, "weight_kept_percent": 64, "on_the_dopant_percent": 15.0, "mostly_in_its_shell": "p", "on_the_replaced_atom_when_undoped_percent": 3.4}, "impurity_bands_in_the_gap": [{"spin": "majority", "mean_eV": 1.78, "range_eV": [1.57, 1.87], "filled_percent": 97, "on_the_dopant_percent": 25, "on_its_neighbours_percent": 44, "can_hold_electrons": 1}, {"spin": "minority", "mean_eV": 2.13, "range_eV": [1.93, 2.21], "filled_percent": 3, "on_the_dopant_percent": 25, "on_its_neighbours_percent": 43, "can_hold_electrons": 1}], "energies_looked_at_eV": [-1.0, 4.9], "notes": ["The cell's own gap is narrower than that between these edges, since other states lie between them."]}, "LAK, a meta-GGA made for gaps and bonding": {"k_mesh": "6×6×6, shifted off Γ", "spin": "It was started with a moment, and the array's moments are all parallel. An edge's level is the two spins' mean.", "outcome": "It gives no free carriers.", "moment_bohr_magnetons": {"cell": 0.95, "in_the_dopant's_sphere": 0.13, "in_its_neighbours'": 0.18}, "undoped_gap_eV": 2.399, "gap_change_eV": -0.079, "conduction_edge": {"shift_eV": -0.01, "weight_kept_percent": 90, "on_the_dopant_percent": 5.4, "split_in_the_majority_spin_between": [{"shift_eV": -0.044, "weight_percent": 90}, {"shift_eV": 1.443, "weight_percent": 8}], "minority_spin_over_majority_eV": 0.069}, "valence_edge": {"shift_eV": 0.07, "weight_kept_percent": 94, "on_the_dopant_percent": 0.9, "minority_spin_over_majority_eV": 0.031}, "gap_between_the_cell's_filled_and_empty_bands_at_the_k_points_run_eV": 0.044, "conduction_band_at_the_level_that_one_electron_for_each_dopant_would_reach": {"slope_over_the_undoped_band's": 0.8, "at_each_pair_of_k_points": [0.84, 0.77], "with_only_the_seven_nearest_put_down_to_the_array": 0.66, "with_the_array's_own_slowing": 0.6, "weight_kept_percent": 63, "on_the_dopant_percent": 14.0, "mostly_in_its_shell": "p", "on_the_replaced_atom_when_undoped_percent": 3.6}, "impurity_bands_in_the_gap": [{"spin": "majority", "mean_eV": 1.8, "range_eV": [1.56, 1.89], "filled_percent": 97, "on_the_dopant_percent": 23, "on_its_neighbours_percent": 43, "can_hold_electrons": 1}, {"spin": "minority", "mean_eV": 2.17, "range_eV": [1.93, 2.26], "filled_percent": 3, "on_the_dopant_percent": 22, "on_its_neighbours_percent": 40, "can_hold_electrons": 1}], "energies_looked_at_eV": [-1.2, 4.6], "notes": ["The cell's own gap is narrower than that between these edges, since other states lie between them."]}, "agreement": "The methods agree on the number of free carriers. At the undoped lattice the gap narrows in HSE06, r²SCAN, TASK and LAK."}, "run_times": ["PBEsol relaxation of a doped cell in VASP, 6 runs (64 atoms): 211 to 491 s each on 8 vCPUs (AMD EPYC, Intel Xeon).", "r²SCAN relaxation of a doped cell in VASP (64 atoms): 740 s on 16 vCPUs (Intel Xeon).", "r²SCAN relaxation of a doped cell in VASP (64 atoms): 2,322 s on 32 vCPUs (AMD EPYC).", "r²SCAN relaxation of a doped cell in VASP (32 atoms): 589 s on 8 vCPUs (AMD EPYC).", "r²SCAN stress of the doped cell in VASP (32 atoms): 712 s on 16 vCPUs (AMD EPYC).", "r²SCAN stress of the undoped cell in VASP (32 atoms): 374 s on 16 vCPUs (Intel Xeon).", "r²SCAN bands of the doped cell in VASP (32 atoms): 524 s on 16 vCPUs (Intel Xeon).", "r²SCAN bands of the undoped cell in VASP (32 atoms): 309 s on 16 vCPUs (Intel Xeon).", "TASK bands of the doped cell in VASP (32 atoms): 908 s on 16 vCPUs (AMD EPYC).", "TASK bands of the undoped cell in VASP (32 atoms): 835 s on 16 vCPUs (AMD EPYC).", "LAK bands of the doped cell in VASP (32 atoms): 390 s on 16 vCPUs (AMD EPYC).", "LAK bands of the undoped cell in VASP (32 atoms): 240 s on 16 vCPUs (AMD EPYC).", "HSE06 bands of the doped cell in VASP (32 atoms): 568 s on 32 vCPUs (Intel Xeon).", "HSE06 bands of the undoped cell in VASP (32 atoms): 280 s on 32 vCPUs (AMD EPYC)."]}